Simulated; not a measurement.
{"formula": "Zr2PdSb", "space_group": "P2_1/m", "property": "relaxed structure and formation energy", "method": {"name": "r²SCAN", "program": "dft", "known_error": "On compounds other than oxides and halides in our tests, it missed measured formation enthalpies by 0.06 eV per atom and volumes by 1.6% on average. Its competing phases and elements may have used any of our builds. Put on one zero, their energies agreed within 0.13 meV per atom in nine of ten, but about one magnetic run in fifty ended in another state."}, "notes": ["A learned potential took the relaxation's first steps, and DFT finished it. No distortion of lower symmetry was looked for, except any that an order of spins or orbitals brings, so the crystal may be unstable against one.", "The values with spin–orbit coupling rest on a further run, with no atom moved. All the others leave it out.", "The hull is built from a list of measured and predicted phases of these elements, in the same method. Most of those were relaxed by a learned potential and then loosely by DFT, which in a few left the potential's cell as it was.", "In our tests the cohesive energies of 22 transition metals missed by 0.4 eV per atom on average, and a compound carries its elements' errors in proportion.", "The states at the Fermi level are averaged over about 0.1 eV.", "A label such as Zr1 counts that element's sites, in the structure's order.", "The formation energy is relative to ω-Zr (lower in r²SCAN than its usual form), fcc Pd (ferromagnetic in r²SCAN, unlike the real metal; the moments lower that metal by about 10 meV per Pd atom) and rhombohedral Sb.", "Our list of phases has no other structure of this formula, so none was compared."], "values": {"formation_energy_eV_per_atom": -0.731, "energy_above_hull_meV_per_atom": 93, "cohesive_energy_eV_per_atom": 5.24, "band_gap_eV": 0.0, "states_at_fermi_level_per_eV_per_atom": 0.65, "unenhanced_sommerfeld_coefficient_mJ_per_K2_per_mol_of_atoms": 1.54, "density_g_per_cm3": 8.04, "volume_Å3_per_atom": 21.19, "magnetic_order": "none", "formation_energy_with_spin_orbit_eV_per_atom": -0.731, "band_gap_with_spin_orbit_eV": 0.0, "states_at_fermi_level_with_spin_orbit_per_eV_per_atom": 0.65, "dimensions_of_bonding": 3, "is_polar": false, "nearest_neighbours_Å": {"Pd–Sb": 2.73, "Zr–Pd": 2.73, "Zr–Sb": 2.91}, "neighbours": {"Zr1": "4 Pd (1 at 2.73, 2 at 2.79 and 1 at 3.20 Å), 3 Sb (2 at 2.99 and 1 at 3.15 Å) and 7 Zr at 3.44 to 3.83 Å", "Zr2": "4 Sb (1 at 2.91, 2 at 2.93 and 1 at 3.03 Å), 3 Pd (2 at 2.92 and 1 at 3.24 Å) and 7 Zr at 3.56 to 3.83 Å", "Pd": "2 Sb at 2.73 Å and 7 Zr at 2.73 to 3.24 Å", "Sb": "2 Pd at 2.73 Å and 7 Zr at 2.91 to 3.15 Å"}, "lowest_mixture_of_other_formulas": [{"formula": "Zr5PdSb3", "space_group": "P6_3/mcm", "share_of_atoms": 0.75, "formation_energy_eV_per_atom": -0.833, "structure_is_by_analogy": true}, {"formula": "Zr7Pd10", "space_group": "Cmce", "share_of_atoms": 0.129, "formation_energy_eV_per_atom": -0.75, "structure_is_by_analogy": true}, {"formula": "ZrPd3", "space_group": "P6_3/mmc", "share_of_atoms": 0.121, "formation_energy_eV_per_atom": -0.847, "structure_is_from": "the Materials Project"}], "energy_above_that_mixture_meV_per_atom": 93}, "structure": {"cell": {"a": 5.645, "b": 4.046, "c": 7.958, "beta": 111.11}, "sites": [["Zr", "2e", 0.1957, 0.25, 0.4321], ["Zr", "2e", 0.2227, 0.25, 0.9203], ["Pd", "2e", 0.6773, 0.25, 0.3099], ["Sb", "2e", 0.6696, 0.25, 0.795]], "relaxed_in": "r²SCAN", "before_relaxation": {"source": "a calculated one from the Alexandria database", "space_group": "P2_1/m", "cell": {"a": 5.685, "b": 4.118, "c": 7.817, "beta": 110.76}, "sites": [["Zr", "2e", 0.1901, 0.25, 0.4286], ["Zr", "2e", 0.2162, 0.25, 0.9179], ["Pd", "2e", 0.6717, 0.25, 0.311], ["Sb", "2e", 0.6665, 0.25, 0.7946]]}}, "notes_on_the_results": {"notes": ["No lower state came from starting with parallel or opposed spins."]}, "run_times": {"relaxation_and_ground_state": ["The learned potential PET-MAD, first guess at the structure, which DFT may not use (8 atoms): 12 s on 4 vCPUs (AMD EPYC).", "r²SCAN single point, 8 runs (8 atoms): from 12 s (200 k-points, light settings) to 52 s (200 k-points, spin-polarised, light settings) on 4 vCPUs (Intel Xeon), summing to 3.9 min.", "r²SCAN single point, 5 runs: from 11 s to 28 s (both of those: 16 atoms, 120 k-points, spin-polarised, light settings) on 16 vCPUs, summing to 97 s.", "r²SCAN relaxation (8 atoms, 240 k-points, 8 steps): 19 s on 16 vCPUs (Intel Xeon).", "r²SCAN single point with band energies (8 atoms, 270 k-points, bands at 378 k-points): 14 s on 16 vCPUs (AMD EPYC).", "r²SCAN single point with density of states (8 atoms, 120 k-points, 960-point k-mesh for the density of states): 9 s on 16 vCPUs (Intel Xeon).", "r²SCAN+SOC single point with density of states (8 atoms, 120 k-points, 960-point k-mesh for the density of states): 25 s on 16 vCPUs (AMD EPYC).", "Together these used 60 vCPU-minutes."]}}